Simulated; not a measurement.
{"formula": "NaH3Se2O6", "space_group": "P2_1/c", "property": "dielectric response", "method": {"name": "r²SCAN perturbation theory, at 0 K", "program": "dft", "known_error": "In our tests against measurements, in r²SCAN, electronic permittivities of main-group and closed-shell compounds were typically 4% too high (65 crystals), but no tested crystal was molecular or hydrogen-bonded."}, "notes": ["The indices and the reflectance, at normal incidence, hold well below the gap and above the vibrations, and the polarisability is by Clausius and Mossotti's relation. A single permittivity is a mean over directions, and the single index and the reflectance follow from the mean electronic permittivity. The principal indices are listed lowest first, and the birefringence is their spread.", "Tensors have x along a and y in the plane of a and b, and a Born tensor is that of the atom at its site's listed position, with a row for each direction of the field. An element's sites are numbered in the structure's order.", "The listed frequencies are harmonic, at Γ and transverse, with each degenerate set given once, and a negative one is imaginary. Stability away from Γ wasn't calculated.", "The remaining notes are on the crystal's structure and ground state.", "The gap in r²SCAN is typically 20 to 30% too narrow, by our tests."], "caution": "Some of these results are doubtful; see the notes after them.", "values": {"static_permittivity": null, "electronic_permittivity": 2.79, "ionic_permittivity": null, "refractive_index": 1.67, "principal_refractive_indices": [1.641, 1.659, 1.708], "birefringence": 0.067, "reflectance_below_the_gap": 0.063, "electronic_polarisability_Å3_per_formula_unit": 12.8, "static_permittivity_tensor": null, "electronic_permittivity_tensor": [[2.76, 0, -0.04], [0, 2.69, 0], [-0.04, 0, 2.91]], "born_charges_e": [{"site": "Na", "mean": 1.18, "tensor": [[1.25, 0.03, 0.16], [-0.04, 0.98, -0.09], [-0.08, -0.05, 1.29]]}, {"site": "H1", "mean": 1.03, "tensor": [[0.32, 0.22, 0.17], [1.04, 1.65, 0.79], [1.16, 1.36, 1.12]]}, {"site": "H2", "mean": 0.82, "tensor": [[0.86, 0.81, -0.27], [0.69, 1.18, -0.23], [-0.41, -0.48, 0.42]]}, {"site": "Se", "mean": 2.54, "tensor": [[2.56, -0.24, 0], [-0.35, 1.9, -0.13], [-0.22, 0.21, 3.16]]}, {"site": "O1", "mean": -1.49, "tensor": [[-1.17, -0.01, -0.19], [0.12, -1.49, -0.43], [0.01, -0.89, -1.79]]}, {"site": "O2", "mean": -1.57, "tensor": [[-0.87, -0.34, 0.28], [0.29, -1.73, 0.52], [-0.18, 1.41, -2.09]]}, {"site": "O3", "mean": -1.41, "tensor": [[-2.16, 0.02, 0.01], [-0.47, -1.17, -0.06], [0.26, 0.24, -0.9]]}], "infrared_active_frequencies_cm-1": [-738, -302, 50, 85, 97, 105, 126, 139, 142, 171, 173, 184, 201, 212, 269, 274, 288, 340, 349, 351, 395, 424, 425, 642, 646, 805, 816, 830, 857, 916, 923, 1080, 1081, 1339, 1344, 1468, 1469, 2682, 2746], "permittivity_that_each_adds": null, "other_optical_frequencies_cm-1": [65, 77, 100, 111, 113, 123, 140, 147, 194, 232, 316, 324, 335, 337, 385, 419, 547, 549, 621, 636, 800, 839, 840, 848, 906, 953, 1340, 1342, 2679, 2759], "highest_polar_longitudinal_frequency_cm-1": 2829}, "structure": {"cell": {"a": 5.804, "b": 4.853, "c": 11.564, "beta": 118.19}, "sites": [["Na", "2a", 0, 0, 0], ["H", "2b", 0.5, 0, 0], ["H", "4e", 0.2774, 0.0424, 0.6653], ["Se", "4e", 0.3274, 0.6195, 0.832], ["O", "4e", 0.1463, 0.7089, 0.1936], ["O", "4e", 0.332, 0.6741, 0.4531], ["O", "4e", 0.3519, 0.2099, 0.6415]], "relaxed_in": "r²SCAN", "starting_structure": "a calculated one from the Materials Cloud three-dimensional crystals database, as copied in the data set Massive Atomic Diversity"}, "ground_state": {"method": "r²SCAN", "program": "dft", "energy_above_hull_meV_per_atom": 0, "magnetic_order": "none"}, "notes_on_the_results": {"notes": ["The static permittivity is too unsure to count as a result. A vibration at Γ is imaginary, at 738i cm⁻¹, so in r²SCAN the crystal would distort, unless zero-point motion or heat holds it. The ions' response holds only at a minimum. Moving the atoms along the vibration at 738i cm⁻¹ would lower the space group to Pc. From the electrons and the real vibrations alone, the static permittivity would be 9.35 along b, and from 5.14 to 5.65 in the plane of a and c, with a mean of 6.71. That leaves out a polar vibration that came out imaginary or at zero, so a real crystal's value may be far higher for a field along that vibration's dipole.", "The lowest optical vibration's kinetic energy is 73% H and 20% O, and the highest one's 93% H.", "By site, the lowest vibration's kinetic energy is 73% H1 and 15% O2.", "A proton lies in a short hydrogen bond, which harmonic vibrations describe poorly.", "The structure's symmetry forbids piezoelectricity."]}, "run_times": {"this_property": ["r²SCAN DFPT Γ-point phonons, permittivity and Born charges with their ground state (24 atoms, 36 k-points, further k-points of its own for the field's response): 44 s on 16 vCPUs (AMD EPYC)."]}}